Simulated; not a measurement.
{"material": "amorphous SiO₂/largely crystalline HfO₂ with an oxide layer of 75% Tb and 25% Ca", "family": "dipole layers between amorphous silica and largely crystalline hafnia", "design": {"dopant": "Tb", "codopant": "Ca", "share": 25}, "added_cations_1e14_per_cm2": {"Ca": 1.81, "Tb": 5.44}, "method": "Learned potentials made this structure. NEP89 quenched the two films, and PET-MAD relaxed them, and then, with every mass set to 25 u, melted the middle of the stack at 5000 K, held it at 3200 K for 4.5 ps, cooled it to 1400 K in 9 ps and then to 100 K, and relaxed it. r²SCAN in our DFT code at 500 eV (PAW, Γ point, dipole correction) then relaxed it for up to 12 steps, towards 0.12 eV/Å. Atoms tagged 0 stayed where the potentials put them, and those tagged 2 moved as one body. The undoped stacks' and crystalline oxides' values were calculated beforehand in our DFT code, with the same PAW files. A threshold shift is the vacuum step of a blank, which is the same stack with a layer of HfO₂, less this stack's. The learned potential is poor for open 4f shells, so it melted Y in place of Tb, and only the DFT relaxation tells the two apart. There Tb is trivalent, with its 4f electrons held in the core, so their levels are left out of the gap.", "check_against_measurements": "This method missed its check: for six elements, differences between mean shifts were 0.32 V off, where 0.25 was allowed and predicting no change gives 0.44. That supports a large change's direction, and not its size. The other quantities are unchecked. No measured shift was compared for Ca. No measured shift was compared for Tb.", "limits": "There is no silicon channel, gate metal or fixed charge, and the layer was put at the interface by hand. The potentials have no explicit long-range electrostatics. PET-MAD's energies favour large dipoles more than r²SCAN's do, so it probably exaggerates differences between layers. The slab's free faces can set its gap. The melt's height is fixed by an assumed volume for each oxide, which the added thickness mostly repeats.", "note": "This is one small glass. Its step scatters from glass to glass by 0.6 to 1.2 V, depending on the layer, so only the mean of many is a prediction. A state's shares are as our DFT code divides it among the atoms, and another division would give other shares.", "caution": "Some of these results are doubtful; see the notes after them.", "zero_of_the_shifts": "The blank only adds HfO₂ to HfO₂, which should shift nothing, yet its vacuum step lies 0.26 ± 0.05 V from that of the stack with no layer, for an unknown cause. So the zero of these shifts is unsure by about that much, and those from the blank were mostly more negative than the measured ones.", "threshold_shift_of_all_cells_V": {"mean": -0.544, "standard_error": 0.074, "cells": 127, "mean_from_the_stack_with_no_layer": -0.282}, "r2SCAN": {"vacuum_step_hafnia_less_silica_eV": -1.294, "slab_gap_eV": 4.086, "highest_filled_state_shares": {"O": 0.95, "Si": 0.0, "Hf": 0.03, "Tb": 0.01, "Ca": 0.01}, "lowest_empty_state_shares": {"O": 0.4, "Si": 0.0, "Hf": 0.6, "Tb": 0.0, "Ca": 0.0}, "threshold_shift_V": 0.747, "largest_force_left_eV_per_angstrom": 0.573, "dopants": {"Ca": {"effective_coordination_number": 4.62, "oxygen_bond_angstrom": 2.318, "share_of_its_oxygens_on_Si": 0.2, "share_of_its_oxygens_on_Hf": 0.8}, "Tb": {"effective_coordination_number": 5.99, "oxygen_bond_angstrom": 2.319, "share_of_its_oxygens_on_Si": 0.43, "share_of_its_oxygens_on_Hf": 0.7}}, "Si_O_Si_bridges": 42, "oxygens_on_one_Si": 12, "O_O_bonds": 0}, "structure_from_the_learned_potentials": {"cell_angstrom": [10.5, 10.5, 29.0], "elements": "O O Si Si O O O O O Si O O O Si Si Si O O Si O Si O O Si O Si O Si O O O O O O O Si Si O Si O Si Si Si O O O Si Si O Si O O O O Si O O Si O O O O O O Si O O O O O Si O Hf O O O O Hf Hf Hf O O O O O Hf O Hf O Hf O O O O Hf Hf O O Hf O O O Hf Hf Hf O O O O Hf O O Hf O O Hf Hf O O O O O O O O Hf O Hf O O O O Hf O O O Hf Hf O Hf O O Hf O O O O O O O O Tb Tb O Ca Tb Tb Tb O O Tb O Ca", "tags": "0101110001010011111010110011101101100000001000010100000110111011010100112212122211112121211122221212111212221122211211221221111211121221222112121111111111111111111", "positions_angstrom": [[4.548, 9.423, 6.207], [9.821, 3.444, 9.302], [1.286, 8.733, 8.816], [0.55, 2.457, 9.742], [4.754, 4.074, 16.611], [3.622, 1.641, 10.808], [8.358, 1.677, 8.378], [8.595, 7.397, 7.671], [8.01, 4.345, 7.483], [4.289, 5.574, 10.063], [7.079, 8.586, 5.718], [0.277, 1.303, 10.877], [4.397, 6.359, 8.594], [4.321, 5.8, 7.098], [6.314, 10.227, 13.069], [3.64, 0.887, 12.246], [8.959, 8.702, 10.029], [6.513, 5.462, 17.994], [9.082, 5.879, 11.642], [0.946, 1.65, 8.36], [9.339, 7.359, 9.124], [2.76, 8.645, 8.129], [5.942, 1.526, 9.613], [3.069, 5.216, 14.091], [8.089, 6.135, 5.492], [7.242, 4.876, 6.138], [7.577, 9.807, 12.088], [4.507, 2.351, 9.64], [6.018, 8.785, 13.904], [6.336, 0.711, 5.236], [3.646, 1.8, 13.53], [2.727, 5.741, 10.564], [6.229, 2.314, 7.275], [5.906, 6.579, 15.691], [2.189, 4.547, 12.88], [0.662, 1.818, 6.749], [0.393, 9.435, 6.142], [3.767, 2.085, 8.209], [6.037, 2.273, 5.677], [2.039, 2.406, 6.173], [8.977, 3.139, 7.947], [6.831, 1.205, 8.276], [0.894, 10.398, 11.401], [0.237, 0.528, 5.843], [6.647, 10.227, 7.655], [4.456, 2.57, 5.537], [3.451, 2.866, 6.792], [8.832, 8.881, 11.652], [1.895, 8.942, 5.7], [1.642, 4.858, 11.389], [9.952, 2.892, 6.664], [6.951, 3.549, 5.166], [3.434, 4.455, 7.074], [9.718, 8.455, 5.548], [8.378, 7.651, 6.084], [4.638, 3.955, 9.873], [1.532, 3.493, 10.493], [3.227, 8.516, 6.555], [2.204, 10.489, 12.395], [8.192, 4.877, 12.527], [10.147, 3.315, 15.234], [3.613, 6.975, 6.227], [3.373, 6.824, 13.715], [5.253, 6.207, 11.17], [6.135, 9.835, 6.157], [8.794, 6.119, 10.028], [0.512, 7.299, 8.993], [8.753, 7.388, 12.307], [0.296, 9.447, 7.755], [5.799, 5.492, 6.532], [6.003, 5.081, 16.376], [1.443, 9.519, 10.184], [1.531, 0.164, 22.304], [5.366, 8.918, 21.825], [1.314, 7.176, 20.094], [0.163, 0.167, 23.777], [8.853, 1.478, 18.966], [9.368, 1.913, 23.405], [1.531, 7.164, 22.303], [9.368, 8.912, 23.407], [1.182, 5.628, 17.884], [9.511, 0.639, 16.652], [4.205, 0.358, 19.256], [6.319, 7.118, 20.092], [5.411, 7.167, 23.783], [5.826, 8.798, 15.947], [8.223, 0.163, 23.833], [5.258, 5.228, 19.698], [2.643, 1.914, 22.021], [7.989, 7.086, 18.352], [0.754, 2.566, 17.877], [6.35, 8.745, 18.024], [0.164, 7.166, 23.778], [8.223, 3.664, 23.832], [4.116, 8.912, 23.408], [6.78, 7.164, 22.31], [9.152, 5.315, 18.007], [0.116, 5.419, 21.82], [9.987, 9.083, 16.376], [7.891, 1.914, 22.021], [6.424, 1.781, 17.894], [9.364, 3.736, 19.98], [0.635, 1.788, 16.054], [1.531, 3.664, 22.304], [5.274, 9.062, 19.732], [8.222, 7.163, 23.834], [5.412, 0.166, 23.782], [7.892, 5.415, 22.02], [6.594, 1.115, 13.875], [5.366, 1.86, 19.664], [7.894, 8.913, 22.021], [5.412, 3.666, 23.784], [4.115, 5.413, 23.41], [0.508, 7.672, 15.203], [1.381, 3.758, 20.166], [4.116, 1.912, 23.41], [7.748, 0.182, 17.877], [3.516, 8.449, 19.214], [0.117, 8.918, 21.821], [5.365, 5.418, 21.826], [4.164, 3.437, 19.391], [0.163, 3.665, 23.776], [2.971, 3.664, 23.832], [4.777, 10.448, 15.996], [4.598, 4.616, 14.021], [0.09, 2.098, 19.733], [6.6, 3.679, 20.126], [6.78, 0.163, 22.31], [6.652, 0.124, 20.128], [7.216, 4.136, 15.82], [8.902, 7.329, 16.587], [2.971, 0.163, 23.832], [2.515, 7.279, 18.038], [0.116, 1.918, 21.819], [2.644, 8.914, 22.017], [0.904, 0.156, 20.09], [9.367, 5.414, 23.406], [6.78, 3.664, 22.31], [5.365, 1.919, 21.826], [0.023, 5.35, 19.652], [3.345, 8.187, 16.422], [2.97, 7.163, 23.831], [0.066, 8.793, 19.737], [2.643, 5.414, 22.019], [4.9, 10.345, 12.235], [0.19, 5.55, 11.664], [2.204, 5.074, 15.476], [0.924, 8.734, 17.861], [8.952, 9.127, 18.499], [1.147, 10.284, 15.562], [3.788, 5.835, 18.537], [2.282, 8.605, 14.53], [5.614, 6.436, 13.227], [9.265, 7.065, 19.885], [2.963, 10.383, 17.42], [4.764, 2.116, 15.266], [7.965, 3.491, 18.322], [10.44, 5.589, 16.007], [10.221, 9.598, 12.198], [7.646, 9.655, 16.075], [2.766, 3.914, 17.676], [2.727, 2.033, 16.359], [8.162, 3.136, 13.999]]}, "structure_after_r2SCAN": {"cell_angstrom": [10.5, 10.5, 29.0], "elements": "O O Si Si O O O O O Si O O O Si Si Si O O Si O Si O O Si O Si O Si O O O O O O O Si Si O Si O Si Si Si O O O Si Si O Si O O O O Si O O Si O O O O O O Si O O O O O Si O Hf O O O O Hf Hf Hf O O O O O Hf O Hf O Hf O O O O Hf Hf O O Hf O O O Hf Hf Hf O O O O Hf O O Hf O O Hf Hf O O O O O O O O Hf O Hf O O O O Hf O O O Hf Hf O Hf O O Hf O O O O O O O O Tb Tb O Ca Tb Tb Tb O O Tb O Ca", "tags": "0101110001010011111010110011101101100000001000010100000110111011010100112212122211112121211122221212111212221122211211221221111211121221222112121111111111111111111", "positions_angstrom": [[4.548, 9.423, 6.207], [9.833, 3.48, 9.282], [1.286, 8.733, 8.816], [0.57, 2.511, 9.703], [5.912, 3.902, 16.177], [3.706, 1.683, 10.901], [8.358, 1.677, 8.378], [8.595, 7.397, 7.671], [8.01, 4.345, 7.483], [4.442, 5.572, 10.026], [7.079, 8.586, 5.718], [0.209, 1.406, 10.849], [4.397, 6.359, 8.594], [4.321, 5.8, 7.098], [6.26, 10.052, 12.772], [3.492, 0.912, 12.316], [8.979, 8.662, 9.898], [7.721, 5.353, 17.522], [9.32, 5.858, 11.548], [0.946, 1.65, 8.36], [9.374, 7.318, 9.071], [2.76, 8.645, 8.129], [5.942, 1.499, 9.612], [3.814, 4.804, 13.746], [8.089, 6.135, 5.492], [7.242, 4.876, 6.138], [7.349, 9.615, 11.63], [4.522, 2.342, 9.648], [6.161, 8.598, 13.597], [6.336, 0.711, 5.236], [3.509, 1.759, 13.673], [2.896, 5.806, 10.557], [6.229, 2.314, 7.275], [6.966, 6.319, 15.196], [2.568, 4.417, 12.718], [0.662, 1.818, 6.749], [0.393, 9.435, 6.142], [3.767, 2.085, 8.209], [6.037, 2.273, 5.677], [2.039, 2.406, 6.173], [8.977, 3.139, 7.947], [6.831, 1.205, 8.276], [0.767, 10.461, 11.348], [0.237, 0.528, 5.843], [6.647, 10.227, 7.655], [4.456, 2.57, 5.537], [3.451, 2.866, 6.792], [8.755, 8.848, 11.486], [1.895, 8.942, 5.7], [1.865, 4.846, 11.332], [9.952, 2.892, 6.664], [6.951, 3.549, 5.166], [3.434, 4.455, 7.074], [9.718, 8.455, 5.548], [8.378, 7.651, 6.084], [4.679, 3.939, 9.835], [1.617, 3.534, 10.383], [3.227, 8.516, 6.555], [2.021, 10.661, 12.346], [8.446, 4.801, 12.372], [11.15, 3.091, 14.687], [3.613, 6.975, 6.227], [4.202, 6.377, 13.513], [5.563, 6.164, 10.963], [6.135, 9.835, 6.157], [8.959, 6.034, 9.964], [0.512, 7.299, 8.993], [8.802, 7.347, 12.175], [0.296, 9.447, 7.755], [5.799, 5.492, 6.532], [7.171, 4.902, 15.982], [1.379, 9.553, 10.175], [2.863, 0.026, 21.785], [6.698, 8.78, 21.306], [2.571, 7.059, 19.624], [1.494, 0.03, 23.258], [10.114, 1.268, 18.425], [10.7, 1.776, 22.886], [2.862, 7.026, 21.784], [10.7, 8.774, 22.888], [2.374, 5.543, 17.464], [10.697, 0.417, 16.008], [5.486, 0.22, 18.896], [7.645, 6.975, 19.617], [6.743, 7.029, 23.264], [6.74, 8.689, 15.606], [9.554, 0.026, 23.314], [6.557, 5.057, 19.225], [3.974, 1.776, 21.502], [9.208, 6.985, 17.853], [1.633, 2.608, 17.264], [7.591, 8.548, 17.551], [1.495, 7.029, 23.259], [9.554, 3.527, 23.312], [5.447, 8.775, 22.889], [8.111, 7.026, 21.79], [10.35, 5.218, 17.552], [1.447, 5.282, 21.301], [11.343, 8.885, 15.899], [9.222, 1.776, 21.502], [7.696, 1.629, 17.379], [10.628, 3.579, 19.522], [1.852, 1.663, 15.456], [2.862, 3.526, 21.785], [6.551, 8.94, 19.256], [9.554, 7.025, 23.315], [6.743, 0.028, 23.263], [9.223, 5.277, 21.501], [6.71, 0.96, 13.382], [6.688, 1.715, 19.156], [9.225, 8.776, 21.502], [6.743, 3.528, 23.264], [5.446, 5.276, 22.89], [1.815, 7.445, 14.792], [2.678, 3.601, 19.58], [5.447, 1.775, 22.891], [8.972, 0.016, 17.248], [4.774, 8.332, 18.795], [1.448, 8.78, 21.302], [6.696, 5.281, 21.307], [5.473, 3.287, 19.001], [1.494, 3.528, 23.257], [4.302, 3.527, 23.312], [5.734, 10.331, 15.758], [5.259, 4.086, 13.466], [1.308, 1.954, 19.176], [7.931, 3.524, 19.609], [8.112, 0.025, 21.791], [7.951, -0.025, 19.635], [8.424, 3.991, 15.461], [10.078, 7.225, 16.059], [4.302, 0.026, 23.313], [3.772, 7.1, 17.676], [1.447, 1.781, 21.3], [3.976, 8.776, 21.498], [2.195, 0.032, 19.504], [10.699, 5.276, 22.887], [8.111, 3.527, 21.79], [6.696, 1.782, 21.306], [1.219, 5.227, 19.176], [4.645, 7.933, 16.06], [4.301, 7.026, 23.312], [1.281, 8.663, 19.241], [3.975, 5.276, 21.5], [4.614, 10.168, 12.4], [0.428, 5.565, 11.704], [3.196, 4.502, 15.219], [2.188, 8.543, 17.421], [10.199, 8.989, 17.934], [2.44, 10.071, 15.206], [5.012, 5.66, 18.169], [3.672, 8.443, 14.149], [6.415, 6.023, 12.922], [10.516, 6.966, 19.397], [4.016, 10.223, 17.244], [5.466, 2.032, 14.875], [9.293, 3.285, 17.752], [11.574, 5.377, 15.587], [10.016, 9.716, 12.075], [8.498, 9.638, 15.466], [3.865, 3.749, 17.45], [3.802, 1.805, 16.338], [9.168, 2.986, 13.655]]}, "notes_on_the_results": {"known_limit": "Where our DFT code holds a lanthanide's 4f shell in the core, it uses pslibrary's PAW files with an added f projector. That projector was set by agreement with VASP, so a repeat in VASP isn't wholly independent. "}, "run_times": ["melt and quench of 2 cells with the learned potential PET-MAD, 64 runs (163 atoms): 2,043 to 5,479 s each on 4 vCPUs (AMD EPYC, Intel Xeon).", "r²SCAN relaxation in our DFT code, 127 runs (163 atoms): 131 to 1,026 s each on 16 vCPUs (AMD EPYC, Intel Xeon).", "HSE06 single point in our DFT code, 4 runs (163 atoms): 568 to 912 s each on 16 vCPUs (AMD EPYC, Intel Xeon)."]}